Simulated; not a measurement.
{"formula": "Sr2Ni3CuSb4", "space_group": "P-4m2", "property": "optical response and colour of a metal", "method": {"name": "r²SCAN", "program": "dft", "known_error": "In our tests on 21 metals, its reflectance near 633 nm missed the measured one by 4 percentage points in the median, but by 19 to 28 in copper, TiN and AuAl₂, and in an earlier test by 38 in VN."}, "notes": ["The spectrum is that of independent particles, without local fields or spin–orbit coupling. The free electrons' damping isn't calculated, but taken as 0.1 eV. The transitions between bands are smeared by 0.1 eV, and their lifetimes, which would smooth peaks and dips, are left out.", "A reflectance is a flat surface's at normal incidence, and the colour is that of its mirror reflection in daylight. They and ε are means over polarisations. The film is free-standing and has that mean ε, and the sunlight is AM1.5G. The sphere is far smaller than the wavelength, and a value for a range is a mean over photon energy. The dip is the lowest clear local minimum from 390 to 750 nm, and its place is only rough.", "The lowest plasmon is taken as the first energy at which ε₁ rises through zero with an ε₂ under 2, or under 5 if that zero is sharp. The strongest peak of energy loss can lie far higher. Over 8 eV ε₁ often grazes zero, so the plasmon can be many eV wide, and another zero could have counted. Its energy hasn't been tested against measurement."], "values": {"unscreened_plasma_energy_of_free_electrons_eV": 4.03, "least_unscreened_plasma_energy_over_polarisations_eV": 3.31, "polarisation_of_plasmon_and_onset": "across c", "lowest_plasmon_eV": 14.16, "interband_onset_eV": null, "reflectance_percent": {"450 nm": 35, "550 nm": 29, "633 nm": 39, "650 nm": 43}, "permittivity_at_633_nm": {"ε1": -1.1, "ε2": 6.4}, "dip_in_reflectance": {"wavelength_nm": 550, "reflectance_percent": 29}, "interband_ε2": {"0.5 eV": 53, "0.75 eV": 37, "1 eV": 24, "1.25 eV": 14, "1.5 eV": 11, "2 eV": 6.1, "3 eV": 10, "5 eV": 7.1}, "plasmonic_quality_−ε1/ε2_at_633_nm": 0.17, "colour_CIELAB": {"L*": 63, "a*": 7, "b*": -5, "C*": 9}, "sunlight_absorbed_by_an_opaque_piece_percent": 46, "daylight_through_a_10_nm_film_percent": 51, "width_of_hyperbolic_range_eV": 0.0, "absorption_of_a_small_sphere_in_water_um2_per_um3": {"400 to 700 nm": 20, "700 to 1350 nm": 9.7}, "mean_interband_ε2_from_800_to_2500_nm": 25}, "structure": {"cell": {"a": 4.509, "c": 10.326}, "sites": [["Sr", "2g", 0, 0.5, 0.2431], ["Ni", "1a", 0, 0, 0], ["Ni", "2g", 0, 0.5, 0.6205], ["Cu", "1b", 0.5, 0.5, 0], ["Sb", "1c", 0.5, 0.5, 0.5], ["Sb", "1d", 0, 0, 0.5], ["Sb", "2g", 0, 0.5, 0.8687]], "relaxed_in": "r²SCAN", "starting_structure": "a calculated one from the Alexandria database"}, "ground_state": {"method": "r²SCAN", "program": "dft", "energy_above_hull_meV_per_atom": 25, "magnetic_order": "none"}, "notes_on_the_results": {"notes": ["The free electrons' plasma energy is 4.03 eV (4.4 across c and 3.3 along c). The plasmon is given for light polarised across c, where the crystal conducts best. That polarisation's ε₁ first rises through zero at 2.03 eV, but with an ε₂ of 6.7 that is too damped to count as a plasmon. The lowest zero that is sharp, or has little loss, is the plasmon at 14.16 eV.", "Up to 8 eV, the mean ε₂ of the transitions between bands has a local peak of 12 at 3.8 eV. For light polarised across c, the ε₂ of the transitions between bands is already over 1 at 0.3 eV, the lowest energy that is looked at, so no onset is given. A clear window, in which it stays under 1 just above the plasmon, is looked for only where the plasmon lies under 5 eV.", "At 633 nm, depending on the polarisation, it reflects 41% across c and 34% along c, a contrast of 7 points.", "Between 0.5 and 5 eV, a small sphere of it in water absorbs with its most prominent peak at 1.92 eV, where its cross-section for each volume is 29 μm² per μm³ and ε is −0.79 + 5.7i for the polarisation that absorbs most. By 5 eV that cross-section has risen further, to 64. The sphere's plasmon needs ε₁ near −3.5 and a small ε₂.", "From 4.91 eV to 6.17 eV, ε₁ is negative for one polarisation and positive for another, and that is the widest of several such stretches. But to count as hyperbolic it has to be larger in size than ε₂ in both, and no such range is 0.05 eV wide. Within that stretch it comes nearest at 5.48 eV, where ε is −1.5 + 7.2i across c and 1.5 + 5.7i along c."]}, "run_times": {"this_property": ["r²SCAN single point with independent-particle optics (10 atoms, 294 k-points, 147-point k-mesh for the optics, 163 bands, k·p interpolation between the k-points): 82 s on 4 vCPUs (AMD EPYC)."]}}